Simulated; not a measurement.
{"film": "amorphous In–Ga–Zn oxide (In:Ga:Zn = 4:1:1)", "defect": "one added H", "method": "Plane-wave PAW DFT in VASP 6.6.1, with the potentials In_d, Ga_d_GW, Zn, O and H, at 450 eV, in a periodic amorphous cell of about 72 metal atoms, made self-consistent at the one k-point (¼, ¼, ¼). Each run begins with a rough one in PBEsol, which in a charged cell gives a BRMIX warning, as it starts from neutral atoms. Every run is a single point at a structure that r²SCAN relaxed in our DFT code, in a cell that a learned potential had quenched. A defect's structure is a minimum from a search about one site. It needn't be the lowest there, nor its charge the stable one. The cell has one defect for about 100 O, and a uniform background cancels any charge. Its O are matched to the perfect film's by the least movement, which also names any vacant site, and a distance from the defect is from the nearest of that site and its H. r²SCAN and LAK are meta-GGAs, and HSE06 is a screened hybrid. A quadrupole coupling, as NMR sees it, is C_Q = eQV_zz/h, where V_zz is the largest principal value in size of the electric field gradient at the nucleus, with the atoms at rest and no spin. η is that tensor's asymmetry, from 0 to 1, and near 1 the sign of C_Q means little. Q is 2.85783 for ²H, −25.58 for ¹⁷O, 772 for ¹¹⁵In, 107 for ⁷¹Ga and 122 for ⁶⁷Zn, in mb (Pyykkö, Mol. Phys. 116, 1328, 2018), the last good to 8%. The cores are frozen, so their polarisation is left out. The atoms described are any H, any hydroxyl's O, the nearest metal to any H on metal and, where electrons are trapped, the nearby metal or pair of metals whose spheres gain most s electrons in r²SCAN. Beside an H, those must also match the metals that hold the electrons in our DFT code. If that leaves no O or no metal, the most changed one is added, which is that within 4 Å whose 1s level the defect moves most, up or down. In, Ga and Zn count as bonded to O within 2.65, 2.35 and 2.5 Å, and to H within 2.45, 2.2 and 2.25, and H to O within 1.3.", "film's_making": "The film is modelled by 7 cubic, periodic and stoichiometric cells of 174 atoms, with no surface and no hydrogen of their own. A learned potential cooled each from a melt, at 10 K/ps from 1,900 to 700 K, at no pressure. 1 more of this film's cells was dropped for beginning to crystallise. r²SCAN relaxed the cells to zero pressure, though a cube keeps a shear stress of about 1 GPa, and aged them: it put a vacancy (neutral, and +2) or a proton at each O, or a hydride beside each metal atom, relaxed, undid that and relaxed again, and kept any form that was over 0.04 eV lower with no O–O or metal–metal bond. A wider search can still find lower ones. A sputtered or ALD film isn't made so, and its structure may differ.", "known_errors": "Against PySCF's r²SCAN with all electrons in 11 small molecules, the gradients at In, Ga and Zn were on average 10 to 12% too small with the usual potentials, and 2 to 4% with semicore ones, which free the next s and p shells. With either they were about 4% too small at O, and 3% too large at H. In four cells of amorphous InGaZnO₄, semicore potentials raised In's by 10%, Ga's by 9% and Zn's by 4%. No value here is corrected for that. In five defects' cells with the usual potentials, a cutoff of 600 eV or four k-points moved an element's in r²SCAN by under 1% on average. No larger cell was tried, and no second code has repeated a film.", "lab_check": "Against seven measured couplings of Zn, Ga and O in crystalline oxides and hydroxides, r²SCAN's median miss was 20%, which misses our bar of 15%, LAK's 20% and HSE06's 18%. r²SCAN's were 20 to 26% too small at three Ga, 43% at the one Zn, and up to 17% too large at three O. With semicore potentials, which we tried afterwards, its median miss was 18%. We found none at In or H, or in a film.", "series": "Quadrupole couplings: added H atoms in amorphous In–Ga–Zn oxide (In:Ga:Zn = 4:1:1)", "cell": {"name": "cell 6, site 170", "atoms_with_no_defect": "In48 Ga12 Zn12 O102", "side_Å": 13.17, "film's_density_g/cm³": 6.37}, "charge": "+1", "hydrogen_is": "a hydroxyl", "atoms_within_4_Å_of_the_defect_or_described_below,_by_their_numbers_in_this_cell,_xyz_in_Å": "H 174: 0.00 0.00 0.00; O 127: -0.49 0.74 -0.40; O 158: 0.85 -1.38 -1.24; In 28: 1.02 2.16 -0.71; In 35: -0.92 -0.80 -2.20; O 170: 0.28 1.29 2.28; In 45: -1.58 1.89 1.24; O 155: 2.48 -0.75 1.23; In 20: 1.55 -2.51 0.39; O 104: -2.68 -1.03 -1.14; O 164: 0.36 -2.38 2.10; In 2: 1.34 -0.36 2.97; In 12: 2.79 -0.75 -1.88; O 111: -0.38 3.53 0.29; O 146: 2.43 1.30 -2.26; O 122: 2.78 2.28 0.30; O 89: -2.71 0.61 2.54; O 130: -1.50 0.82 -3.37; O 152: -3.13 2.18 -0.13; Zn 70: -3.79 0.55 -0.90", "nuclei": [{"nucleus": "²H of atom 174", "is": "a hydroxyl's H", "neighbours_(and_how_many_O_each_metal_has)": "nearest O at 0.972 and 2.04 Å; its O has In at 2.09 Å (5 O), In at 2.28 Å (6 O), In at 2.41 Å (6 O)", "C_Q_MHz": {"r²SCAN": 0.281, "LAK": 0.281, "HSE06": 0.283}, "η": {"r²SCAN": 0.04, "LAK": 0.04, "HSE06": 0.04}}, {"nucleus": "¹⁷O of atom 127", "is": "a hydroxyl's O", "neighbours_(and_how_many_O_each_metal_has)": "In at 2.09 Å (5 O), In at 2.28 Å (6 O), In at 2.41 Å (6 O); H at 0.972 Å", "from_the_defect_Å": 0.97, "in_the_perfect_film": "In at 2.00 Å (5 O), In at 2.12 Å (5 O), In at 2.15 Å (6 O)", "moved_from_there_Å": 0.12, "in_the_perfect_film_in_r²SCAN": {"C_Q_MHz": 5.65, "η": 0.3}, "C_Q_MHz": {"r²SCAN": -5.46, "LAK": -5.8, "HSE06": -5.41}, "η": {"r²SCAN": 0.51, "LAK": 0.48, "HSE06": 0.51}}, {"nucleus": "¹¹⁵In of atom 28", "is": "the most changed metal within 4 Å", "neighbours": "O at 2.03, 2.09, 2.10, 2.20 and 2.27 Å; nearest metal Zn at 3.08 Å", "from_the_defect_Å": 2.49, "in_the_perfect_film": "O at 2.00, 2.03, 2.15, 2.27 and 2.29 Å; nearest metal Zn at 3.12 Å", "moved_from_there_Å": 0.14, "in_the_perfect_film_in_r²SCAN": {"C_Q_MHz": -355, "η": 0.48}, "C_Q_MHz": {"r²SCAN": -206, "LAK": -204, "HSE06": -220}, "η": {"r²SCAN": 0.57, "LAK": 0.57, "HSE06": 0.56}}], "other_atoms_within_4_Å": {"columns": "the atom (and its neighbours), its distance from the defect in Å, C_Q in MHz in the perfect film in r²SCAN, the same here in r²SCAN, LAK and HSE06, and η here in r²SCAN", "rows": ["O 158 (In3) 2.04 4.81 4.79 4.47 5.05 0.56", "In 35 (6 O, was 5 O) 2.52 -173 268 269 284 0.32", "O 170 (In3) 2.64 4.08 4.20 3.86 4.45 0.40", "In 45 (6 O) 2.76 145 188 186 201 0.72", "O 155 (In2Ga) 2.87 4.44 4.32 3.97 4.57 0.83", "In 20 (6 O) 2.98 153 127 125 133 0.48", "O 104 (InZn2) 3.09 5.11 5.36 4.92 5.63 0.18", "O 164 (In4) 3.20 -2.44 -2.38 -2.08 -2.60 0.74", "In 2 (6 O) 3.28 -256 -241 -239 -255 0.86", "In 12 (5 O) 3.44 269 240 238 250 0.23", "O 111 (In3Ga) 3.56 -2.33 -2.82 -2.71 -2.93 0.47", "O 146 (In3Zn) 3.57 -2.51 -2.32 -2.23 -2.33 0.10", "O 122 (In2Zn) 3.61 4.56 4.39 4.07 4.55 0.51", "O 89 (In2Ga) 3.76 5.91 5.87 5.43 6.13 0.28", "O 130 (In2Ga) 3.78 4.84 4.75 4.45 4.93 0.76", "O 152 (InZn2) 3.82 5.21 5.53 5.10 5.75 0.12", "Zn 70 (4 O) 3.93 23.8 24.4 24.8 25.0 0.76"]}, "run_times": ["r²SCAN ground state, with core levels and field gradients, in VASP, 2 runs (174 to 175 atoms): 714 to 996 s each on 16 vCPUs (AMD EPYC, Intel Xeon).", "LAK ground state, with core levels and field gradients, in VASP (175 atoms): 1,106 s on 16 vCPUs (AMD EPYC).", "HSE06 ground state, with core levels and field gradients, in VASP (175 atoms): 2,234 s on 16 vCPUs (AMD EPYC)."]}